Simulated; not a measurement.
{"formula": "La2CuSnS5", "space_group": "Cmc2_1", "property": "electric field gradients and quadrupole couplings", "method": {"name": "r²SCAN", "program": "dft", "known_error": "In our tests on 74 crystals, 83 quadrupole couplings of various elements lay typically 10% from the measured ones, and within 25% four times in five, though small ones can be far off."}, "notes": ["The gradients are for atoms at rest. Vzz is the tensor's principal value of largest size. A coupling is the size of eQVzz/h, for the isotope's tabulated quadrupole moment Q (Stone, IAEA, INDC(NDS)-0833, 2021). A site's number counts its element's sites in the structure's order.", "Spin–orbit coupling is left out, which can move the gradients at and beside Sn. In our tests it moved some heavy elements' by next to nothing, and Bi's in Bi₂Se₃ by over half.", "The remaining notes are on the crystal's structure and ground state.", "r²SCAN puts Cu's and Ag's filled d levels too high, so such a compound's gap is typically 0.6 to 1.1 eV too narrow, and can close."], "caution": "Some of these results are doubtful; see the notes after them.", "structure": {"cell": {"a": 3.988, "b": 16.749, "c": 11.839}, "sites": [["La", "4a", 0, 0.1137, 0], ["La", "4a", 0, 0.1214, 0.3832], ["Cu", "4a", 0, 0.4976, 0.7066], ["Sn", "4a", 0, 0.1907, 0.6847], ["S", "4a", 0, 0.0393, 0.6332], ["S", "4a", 0, 0.2911, 0.0279], ["S", "4a", 0, 0.3002, 0.3466], ["S", "4a", 0, 0.3551, 0.6878], ["S", "4a", 0, 0.4972, 0.4008]], "relaxed_in": "r²SCAN", "starting_structure": "a calculated one from the Alexandria database"}, "values": {"sites": {"La1": {"Vzz_1e21_V_per_m2": -7.45, "asymmetry": 0.87, "isotope": "139La", "quadrupole_coupling_size_MHz": 37.1, "highest_NQR_line_MHz": 7.3}, "La2": {"Vzz_1e21_V_per_m2": 8.1, "asymmetry": 0.4, "isotope": "139La", "quadrupole_coupling_size_MHz": 40.4, "highest_NQR_line_MHz": 8.51}, "Cu": {"Vzz_1e21_V_per_m2": 6.34, "asymmetry": 0.31, "Vzz_axis": "towards a neighbouring S", "isotope": "63Cu", "quadrupole_coupling_size_MHz": 33.7, "highest_NQR_line_MHz": 17.1}, "Sn": {"Vzz_1e21_V_per_m2": -3.37, "asymmetry": 0.12}, "S1": {"Vzz_1e21_V_per_m2": 6.54, "asymmetry": 0.4, "isotope": "33S", "quadrupole_coupling_size_MHz": 11.0, "highest_NQR_line_MHz": 5.63}, "S2": {"Vzz_1e21_V_per_m2": -6.06, "asymmetry": 0.47, "isotope": "33S", "quadrupole_coupling_size_MHz": 10.2, "highest_NQR_line_MHz": 5.27}, "S3": {"Vzz_1e21_V_per_m2": -7.11, "asymmetry": 0.2, "isotope": "33S", "quadrupole_coupling_size_MHz": 11.9, "highest_NQR_line_MHz": 6.0}, "S4": {"Vzz_1e21_V_per_m2": 7.26, "asymmetry": 0.24, "isotope": "33S", "quadrupole_coupling_size_MHz": 12.2, "highest_NQR_line_MHz": 6.15}, "S5": {"Vzz_1e21_V_per_m2": 2.99, "asymmetry": 0.31, "isotope": "33S", "quadrupole_coupling_size_MHz": 5.02, "highest_NQR_line_MHz": 2.55}}}, "ground_state": {"method": "r²SCAN", "program": "dft", "energy_above_hull_meV_per_atom": 80, "magnetic_order": "none"}, "notes_on_the_results": {"notes": ["By Löwdin's projections, Cu's d orbitals hold 9.73 electrons, and dxy + dx²−y² − (dxz + dyz)/2 − dz² is +0.03, with z along the axis of Vzz. These counts move charge from anions to cations, so they compare only between sites with like neighbours, and to about 0.03 electron. A positive imbalance makes Vzz more positive, but uneven p orbitals, which aren't counted, often outweigh it.", "At La1, La2, Sn, S1, S2, S3, S4 and S5, a coarser mesh of k-points may change the gradient by up to a quarter, or by 0.04 × 10²¹ V/m² where it is small.", "Where the asymmetry is near 1, Vzz's sign and axis say little."]}, "run_times": {"this_property": ["r²SCAN single point with electric field gradients, 2 runs (18 atoms): 25 s (240 k-points) and 44 s (480 k-points) on 16 vCPUs (AMD EPYC).", "r²SCAN single point (18 atoms, 240 k-points): 39 s on 16 vCPUs (AMD EPYC).", "Together these used 29 vCPU-minutes."]}}